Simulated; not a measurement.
{"formula": "NiSbAs", "space_group": "P2/m", "property": "orbital make-up of the electronic states", "method": {"name": "r²SCAN, with Löwdin's projections of the states", "program": "our DFT code", "known_error": "In our tests on 61 crystals, our DFT code and VASP agreed within 0.05 eV on a centre and 1 point on a share nine times in ten, but another choice of orbitals often changes a share by 10 to 60% of itself, and typically moves a centre by 0.1 eV, or by 0.3 for an early metal's d and 0.7 for a metal's p."}, "notes": ["Our DFT code projects the states on free atoms' orbitals, made orthogonal by Löwdin's method, and our own script averages over energy, so counts and shares are approximate.", "A shell's centre is the mean energy of the middle 80% of its filled states, over all its element's atoms, and its marks are the means around their 10% and 90% points. Its count includes its share of the bonds, so a formally empty shell has one too.", "Energies are from the Fermi level, and states are counted down to −12 eV, or −17 for Sb 5s, Sb 5p, As 4s and As 4p. A shell may have gaps between its marks, so its centre is a mean and needn't be a level. Weight in a distant band can pull a mark far out, and the centre too.", "Densities of states are of both spins, and are converged to about 5%, except beside narrow peaks and in dips. Those at the Fermi level are averaged over about 0.1 eV, so beside a steep edge they take in its tail.", "The rest of the states lies in shells that aren't named, such as most elements' outer s, or in no orbital, as between the atoms. Most metals' empty p shells aren't projected on, so their neighbours' counts and shares take in part of that weight.", "These states are calculated without spin–orbit coupling, which would split Sb 5p."], "caution": "The crystal's structure or ground state is in some doubt; see the notes after the results.", "values": {"filled_shells": {"Ni 3d": {"electrons_per_atom": 8.8, "centre_eV": -2.64, "lower_mark_eV": -4.0, "upper_mark_eV": -1.6}, "Sb 5s": {"electrons_per_atom": 1.7, "centre_eV": -9.65, "lower_mark_eV": -11.9, "upper_mark_eV": -4.5}, "Sb 5p": {"electrons_per_atom": 3.3, "centre_eV": -3.6, "lower_mark_eV": -7.7, "upper_mark_eV": -1.0}, "As 4s": {"electrons_per_atom": 1.8, "centre_eV": -11.06, "lower_mark_eV": -13.2, "upper_mark_eV": -6.0}, "As 4p": {"electrons_per_atom": 3.5, "centre_eV": -3.56, "lower_mark_eV": -7.3, "upper_mark_eV": -1.1}}, "states_at_the_fermi_level_per_eV_per_atom": 0.39, "mean_states_per_eV_per_atom_in_ranges_from_the_fermi_level": {"−1.5 to 0 eV": 0.41, "−0.3 to 0 eV": 0.35, "0 to 0.3 eV": 0.4, "0 to 1.5 eV": 0.43}, "shares_at_the_fermi_level_percent": {"Ni 3d": 36, "Sb 5p": 27, "As 4p": 23, "As 4s": 5, "Sb 5s": 5, "the rest": 4}, "states_at_the_fermi_level_per_eV_per_atom_of_its_element": {"Ni 3d": 0.41, "Sb 5s": 0.055, "Sb 5p": 0.32, "As 4s": 0.058, "As 4p": 0.27}}, "structure": {"cell": {"a": 4.965, "b": 3.727, "c": 6.082, "beta": 92.82}, "sites": [["Ni", "1a", 0, 0, 0], ["Ni", "1h", 0.5, 0.5, 0.5], ["Sb", "2m", 0.2236, 0, 0.6481], ["As", "2n", 0.2939, 0.5, 0.1256]], "relaxed_in": "r²SCAN", "starting_structure": "a calculated one from the Open Quantum Materials Database"}, "ground_state": {"method": "r²SCAN", "program": "our DFT code", "energy_above_hull_meV_per_atom": 61, "magnetic_order": "none"}, "notes_on_the_results": {"notes": ["Within 1.5 eV of the Fermi level the density of states, per eV and atom and averaged over about 0.1 eV, is highest (0.83) at the lower end of that range. Within 1.5 eV of the Fermi level it is lowest (0.26) at −0.45 eV.", "The remaining notes are on the crystal's structure and ground state.", "Another structure of this formula, one from Alexandria in space group Pmn2_1, lies 50 meV per atom below the crystal."]}, "run_times": {"this_property": ["Our DFT code, r²SCAN single point with density of states (6 atoms, 420 k-points, 2,574-point k-mesh for the density of states): 27 s on 16 vCPUs (Intel Xeon)."]}}